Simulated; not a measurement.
{"material": "amorphous Y₀.₅Zr₀.₅O₁.₂₇N₀.₃₂ on GaN", "family": "amorphous insulators on GaN and silicon carbide", "design": {"channel": "GaN", "host": "Zr", "guest": "Y", "share": 0.5, "nitrogen": 0.2}, "what": "one periodic stack of amorphous Y₀.₅Zr₀.₅O₁.₂₇N₀.₃₂ and GaN(0001), with two interfaces", "formula": "Ga120Y21Zr21H18N135O60", "method": "Quenched from the melt with the learned potential PET-MAD, and partly relaxed in r²SCAN with the channel's inner planes held. The barriers use this stack's line-up, HSE06 edges for the channel, and dielectric-dependent PBE0 edges for the vibrating glass. The channel is two mirrored halves, whose backs are capped with hydrogen and face each other across a gap.", "check_against_measurements": {"summary": "Barriers for holes were compared with 18 photoemission values from three groups, mostly of simple oxides on GaN. A change of insulator within one group's values was 0.63 eV off, against 1.03 eV for predicting no change, but among the metal oxides alone it was hardly better than predicting no change. Barriers for electrons failed the same check (1.6 eV off, no better than no change), and oxynitrides, the interface's own dipole and the other properties are unchecked.", "properties": {"barrier for holes": {"bar": "missed, with an error in a change of 0.63 eV, where 0.5 was allowed and predicting no change gives 1.03", "least_change_taken_as_resolved": "0.65 eV"}}, "failed": {"barrier for electrons": "an error in a change of 1.63 eV, against a bar of 0.50 and 1.60 for predicting no change"}}, "known_limit": "Against 12 measured cases on GaN and SiC, ten of this method's conduction edges were within about 0.8 eV, as often high as low. MgO's was about 3 eV too low, and that of an oxide of Al and Ti 1.5 eV too high. So a change in the barrier for electrons between insulators was no better than predicting none.", "caveats": ["By our own rule, a cell is partly crystallised if its cations' strongest Bragg peak is over half a perfect crystal's. Glassy ones have 0.15 to 0.4 of it, and some lie between.", "The hybrid's gaps of these glasses can miss those of real films by about 2 eV either way. Silica's is 9.9 eV against a measured 8.9 (Afanas'ev and Stesmans, 2000), and MgO's barriers on GaN are 2.3 eV for holes and 0.1 for electrons, against a measured 1.2 and 2.8 (Supardan and colleagues, 2019)."], "against_photoemission": "This very pair wasn't compared. In the check's ZrO₂ on GaN, the insulator's conduction edge over the channel's valence edge is 0.32 eV below one group's measured value, and the barrier for holes is 0.75 eV above one group's measured value. Nitrogen moves the valence edge, and this design may miss by another amount.", "quench_ps": 13.8, "partly_crystallised": false, "strongest_bragg_peak_of_the_cations": 0.254, "barriers_ev": {"electrons": 1.061, "holes": 0.288}, "r2scan_gap_at_one_k_point_ev": 1.418, "largest_force_left_ev_angstrom": 0.102, "structure_from_learned_potential": {"lattice_angstrom": [[9.567, 5.524, 0.0], [-9.567, 5.524, 0.0], [0.0, 0.0, 45.557]], "sites_fractional": [["Ga", 0.9996, 0.4996, 0.6154], ["Ga", 0.1617, 0.8335, 0.6163], ["Ga", 0.9978, 0.9999, 0.6178], ["Ga", 0.1638, 0.3309, 0.6178], ["Ga", 0.3283, 0.6631, 0.6164], ["Ga", 0.3319, 0.1629, 0.6169], ["Ga", 0.4971, 0.5001, 0.6146], ["Ga", 0.6635, 0.8309, 0.6169], ["Ga", 0.4979, 0.9988, 0.615], ["Ga", 0.6748, 0.3407, 0.6189], ["Ga", 0.8301, 0.668, 0.6152], ["Ga", 0.837, 0.1655, 0.6133], ["N", 0.1658, 0.6684, 0.6024], ["N", 0.3306, 0.9968, 0.6016], ["N", 0.1648, 0.1663, 0.6029], ["N", 0.3275, 0.4974, 0.6024], ["N", 0.4964, 0.8294, 0.6026], ["N", 0.5016, 0.3324, 0.603], ["N", 0.6637, 0.6661, 0.6014], ["N", 0.831, 0.9952, 0.6018], ["N", 0.6675, 0.1682, 0.6028], ["N", 0.8356, 0.5036, 0.6018], ["N", 0.9979, 0.8351, 0.602], ["N", 0.0018, 0.3347, 0.6015], ["Ga", 0.1668, 0.6673, 0.5591], ["Ga", 0.3327, 0.9996, 0.5589], ["Ga", 0.1663, 0.1667, 0.5596], ["Ga", 0.332, 0.4993, 0.5591], ["Ga", 0.4998, 0.8326, 0.5592], ["Ga", 0.5006, 0.3327, 0.5596], ["Ga", 0.6665, 0.6668, 0.5587], ["Ga", 0.8332, 0.9985, 0.5589], ["Ga", 0.6666, 0.1676, 0.5593], ["Ga", 0.8332, 0.5001, 0.559], ["Ga", 1.0, 0.834, 0.5591], ["Ga", 0.0011, 0.3341, 0.5586], ["N", 0.0, 0.5, 0.5448], ["N", 0.1667, 0.8333, 0.5448], ["N", 0.0, 0.0, 0.5448], ["N", 0.1667, 0.3333, 0.5448], ["N", 0.3333, 0.6667, 0.5448], ["N", 0.3333, 0.1667, 0.5448], ["N", 0.5, 0.5, 0.5448], ["N", 0.6667, 0.8333, 0.5448], ["N", 0.5, 0.0, 0.5448], ["N", 0.6667, 0.3333, 0.5448], ["N", 0.8333, 0.6667, 0.5448], ["N", 0.8333, 0.1667, 0.5448], ["Ga", 0.0, 0.5, 0.5019], ["Ga", 0.1667, 0.8333, 0.5019], ["Ga", 0.0, 0.0, 0.5019], ["Ga", 0.1667, 0.3333, 0.5019], ["Ga", 0.3333, 0.6667, 0.5019], ["Ga", 0.3333, 0.1667, 0.5019], ["Ga", 0.5, 0.5, 0.5019], ["Ga", 0.6667, 0.8333, 0.5019], ["Ga", 0.5, 0.0, 0.5019], ["Ga", 0.6667, 0.3333, 0.5019], ["Ga", 0.8333, 0.6667, 0.5019], ["Ga", 0.8333, 0.1667, 0.5019], ["N", 0.1667, 0.6667, 0.4878], ["N", 0.3333, 1.0, 0.4878], ["N", 0.1667, 0.1667, 0.4878], ["N", 0.3333, 0.5, 0.4878], ["N", 0.5, 0.8333, 0.4878], ["N", 0.5, 0.3333, 0.4878], ["N", 0.6667, 0.6667, 0.4878], ["N", 0.8333, 1.0, 0.4878], ["N", 0.6667, 0.1667, 0.4878], ["N", 0.8333, 0.5, 0.4878], ["N", 0.0, 0.8333, 0.4878], ["N", 1.0, 0.3333, 0.4878], ["Ga", 0.1667, 0.6667, 0.4449], ["Ga", 0.3333, 1.0, 0.4449], ["Ga", 0.1667, 0.1667, 0.4449], ["Ga", 0.3333, 0.5, 0.4449], ["Ga", 0.5, 0.8333, 0.4449], ["Ga", 0.5, 0.3333, 0.4449], ["Ga", 0.6667, 0.6667, 0.4449], ["Ga", 0.8333, 1.0, 0.4449], ["Ga", 0.6667, 0.1667, 0.4449], ["Ga", 0.8333, 0.5, 0.4449], ["Ga", 0.0, 0.8333, 0.4449], ["Ga", 1.0, 0.3333, 0.4449], ["N", 0.0, 0.5, 0.4308], ["N", 0.1667, 0.8333, 0.4308], ["N", 0.0, 0.0, 0.4308], ["N", 0.1667, 0.3333, 0.4308], ["N", 0.3333, 0.6667, 0.4308], ["N", 0.3333, 0.1667, 0.4308], ["N", 0.5, 0.5, 0.4308], ["N", 0.6667, 0.8333, 0.4308], ["N", 0.5, 0.0, 0.4308], ["N", 0.6667, 0.3333, 0.4308], ["N", 0.8333, 0.6667, 0.4308], ["N", 0.8333, 0.1667, 0.4308], ["Ga", 0.0, 0.5, 0.3878], ["Ga", 0.1667, 0.8333, 0.3878], ["Ga", 0.0, 0.0, 0.3878], ["Ga", 0.1667, 0.3333, 0.3878], ["Ga", 0.3333, 0.6667, 0.3878], ["Ga", 0.3333, 0.1667, 0.3878], ["Ga", 0.5, 0.5, 0.3878], ["Ga", 0.6667, 0.8333, 0.3878], ["Ga", 0.5, 0.0, 0.3878], ["Ga", 0.6667, 0.3333, 0.3878], ["Ga", 0.8333, 0.6667, 0.3878], ["Ga", 0.8333, 0.1667, 0.3878], ["N", 0.1667, 0.6667, 0.3738], ["N", 0.3333, 1.0, 0.3738], ["N", 0.1667, 0.1667, 0.3738], ["N", 0.3333, 0.5, 0.3738], ["N", 0.5, 0.8333, 0.3738], ["N", 0.5, 0.3333, 0.3738], ["N", 0.6667, 0.6667, 0.3738], ["N", 0.8333, 1.0, 0.3738], ["N", 0.6667, 0.1667, 0.3738], ["N", 0.8333, 0.5, 0.3738], ["N", 0.0, 0.8333, 0.3738], ["N", 1.0, 0.3333, 0.3738], ["H", 0.3333, 1.0, 0.3514], ["H", 0.1667, 0.1667, 0.3514], ["H", 0.3333, 0.5, 0.3514], ["H", 0.5, 0.8333, 0.3514], ["H", 0.6667, 0.6667, 0.3514], ["H", 0.6667, 0.1667, 0.3514], ["H", 0.8333, 0.5, 0.3514], ["H", 0.0, 0.8333, 0.3514], ["H", 1.0, 0.3333, 0.3514], ["Ga", 0.0049, 0.5039, 0.0003], ["Ga", 0.1664, 0.8346, 0.0025], ["Ga", 0.0022, 0.005, 0.0009], ["Ga", 0.1781, 0.337, 0.9985], ["Ga", 0.3312, 0.6655, 0.002], ["Ga", 0.333, 0.1616, 0.9982], ["Ga", 0.5137, 0.5048, 0.9991], ["Ga", 0.6722, 0.8362, 0.0008], ["Ga", 0.505, 0.0003, 0.0009], ["Ga", 0.6659, 0.3327, 0.0091], ["Ga", 0.8381, 0.6764, 0.9972], ["Ga", 0.8421, 0.1747, 0.999], ["N", 0.1656, 0.6676, 0.0158], ["N", 0.3379, 0.001, 0.0141], ["N", 0.173, 0.1696, 0.0138], ["N", 0.3439, 0.5029, 0.0135], ["N", 0.5026, 0.8331, 0.0143], ["N", 0.497, 0.3296, 0.0144], ["N", 0.6734, 0.6705, 0.0143], ["N", 0.8353, 0.006, 0.0144], ["N", 0.6725, 0.1686, 0.0147], ["N", 0.8341, 0.5033, 0.0127], ["N", 0.9995, 0.8362, 0.0147], ["N", 0.0102, 0.3396, 0.0135], ["Ga", 0.1667, 0.6669, 0.0579], ["Ga", 0.3339, 0.0007, 0.057], ["Ga", 0.1676, 0.1673, 0.0566], ["Ga", 0.3345, 0.4998, 0.0566], ["Ga", 0.5005, 0.8329, 0.0572], ["Ga", 0.4967, 0.3327, 0.0579], ["Ga", 0.6678, 0.6672, 0.0569], ["Ga", 0.8337, 0.0007, 0.057], ["Ga", 0.6678, 0.1646, 0.0582], ["Ga", 0.836, 0.5034, 0.0575], ["Ga", 0.9992, 0.8336, 0.0572], ["Ga", 0.0019, 0.334, 0.0565], ["N", 0.0, 0.5, 0.0711], ["N", 0.1667, 0.8333, 0.0711], ["N", 0.0, 0.0, 0.0711], ["N", 0.1667, 0.3333, 0.0711], ["N", 0.3333, 0.6667, 0.0711], ["N", 0.3333, 0.1667, 0.0711], ["N", 0.5, 0.5, 0.0711], ["N", 0.6667, 0.8333, 0.0711], ["N", 0.5, 0.0, 0.0711], ["N", 0.6667, 0.3333, 0.0711], ["N", 0.8333, 0.6667, 0.0711], ["N", 0.8333, 0.1667, 0.0711], ["Ga", 0.0, 0.5, 0.114], ["Ga", 0.1667, 0.8333, 0.114], ["Ga", 0.0, 0.0, 0.114], ["Ga", 0.1667, 0.3333, 0.114], ["Ga", 0.3333, 0.6667, 0.114], ["Ga", 0.3333, 0.1667, 0.114], ["Ga", 0.5, 0.5, 0.114], ["Ga", 0.6667, 0.8333, 0.114], ["Ga", 0.5, 0.0, 0.114], ["Ga", 0.6667, 0.3333, 0.114], ["Ga", 0.8333, 0.6667, 0.114], ["Ga", 0.8333, 0.1667, 0.114], ["N", 0.1667, 0.6667, 0.1281], ["N", 0.3333, 1.0, 0.1281], ["N", 0.1667, 0.1667, 0.1281], ["N", 0.3333, 0.5, 0.1281], ["N", 0.5, 0.8333, 0.1281], ["N", 0.5, 0.3333, 0.1281], ["N", 0.6667, 0.6667, 0.1281], ["N", 0.8333, 1.0, 0.1281], ["N", 0.6667, 0.1667, 0.1281], ["N", 0.8333, 0.5, 0.1281], ["N", 0.0, 0.8333, 0.1281], ["N", 1.0, 0.3333, 0.1281], ["Ga", 0.1667, 0.6667, 0.171], ["Ga", 0.3333, 1.0, 0.171], ["Ga", 0.1667, 0.1667, 0.171], ["Ga", 0.3333, 0.5, 0.171], ["Ga", 0.5, 0.8333, 0.171], ["Ga", 0.5, 0.3333, 0.171], ["Ga", 0.6667, 0.6667, 0.171], ["Ga", 0.8333, 1.0, 0.171], ["Ga", 0.6667, 0.1667, 0.171], ["Ga", 0.8333, 0.5, 0.171], ["Ga", 0.0, 0.8333, 0.171], ["Ga", 1.0, 0.3333, 0.171], ["N", 0.0, 0.5, 0.1851], ["N", 0.1667, 0.8333, 0.1851], ["N", 0.0, 0.0, 0.1851], ["N", 0.1667, 0.3333, 0.1851], ["N", 0.3333, 0.6667, 0.1851], ["N", 0.3333, 0.1667, 0.1851], ["N", 0.5, 0.5, 0.1851], ["N", 0.6667, 0.8333, 0.1851], ["N", 0.5, 0.0, 0.1851], ["N", 0.6667, 0.3333, 0.1851], ["N", 0.8333, 0.6667, 0.1851], ["N", 0.8333, 0.1667, 0.1851], ["Ga", 0.0, 0.5, 0.228], ["Ga", 0.1667, 0.8333, 0.228], ["Ga", 0.0, 0.0, 0.228], ["Ga", 0.1667, 0.3333, 0.228], ["Ga", 0.3333, 0.6667, 0.228], ["Ga", 0.3333, 0.1667, 0.228], ["Ga", 0.5, 0.5, 0.228], ["Ga", 0.6667, 0.8333, 0.228], ["Ga", 0.5, 0.0, 0.228], ["Ga", 0.6667, 0.3333, 0.228], ["Ga", 0.8333, 0.6667, 0.228], ["Ga", 0.8333, 0.1667, 0.228], ["N", 0.1667, 0.6667, 0.2421], ["N", 0.3333, 1.0, 0.2421], ["N", 0.1667, 0.1667, 0.2421], ["N", 0.3333, 0.5, 0.2421], ["N", 0.5, 0.8333, 0.2421], ["N", 0.5, 0.3333, 0.2421], ["N", 0.6667, 0.6667, 0.2421], ["N", 0.8333, 1.0, 0.2421], ["N", 0.6667, 0.1667, 0.2421], ["N", 0.8333, 0.5, 0.2421], ["N", 0.0, 0.8333, 0.2421], ["N", 1.0, 0.3333, 0.2421], ["H", 0.3333, 1.0, 0.2645], ["H", 0.1667, 0.1667, 0.2645], ["H", 0.3333, 0.5, 0.2645], ["H", 0.5, 0.8333, 0.2645], ["H", 0.6667, 0.6667, 0.2645], ["H", 0.6667, 0.1667, 0.2645], ["H", 0.8333, 0.5, 0.2645], ["H", 0.0, 0.8333, 0.2645], ["H", 1.0, 0.3333, 0.2645], ["O", 0.2876, 0.0644, 0.8984], ["Zr", 0.2983, 0.3357, 0.7351], ["Zr", 0.0302, 0.5649, 0.8723], ["Zr", 0.9671, 0.6205, 0.8011], ["Zr", 0.8201, 0.8279, 0.683], ["O", 0.9588, 0.3167, 0.71], ["O", 0.7867, 0.1124, 0.7698], ["O", 0.8415, 0.675, 0.9566], ["O", 0.3335, 0.3047, 0.8219], ["O", 0.453, 0.8005, 0.7133], ["O", 0.1417, 0.3301, 0.6599], ["Y", 0.6859, 0.1651, 0.6742], ["O", 0.1288, 0.4212, 0.8477], ["O", 0.72, 0.5428, 0.8939], ["Zr", 0.4543, 0.098, 0.7463], ["Y", 0.9639, 0.8806, 0.8611], ["Y", 0.3489, 0.5543, 0.8732], ["N", 0.6995, 0.3585, 0.6608], ["O", 0.3166, 0.6087, 0.7945], ["Zr", 0.0036, 0.2084, 0.8577], ["O", 0.4201, 0.7985, 0.8594], ["O", 0.9074, 0.8834, 0.9069], ["O", 0.5928, 0.2851, 0.9229], ["O", 0.8862, 0.4117, 0.9044], ["N", 0.6479, 0.7974, 0.7792], ["Y", 0.5005, 0.3376, 0.6743], ["O", 0.1381, 0.6469, 0.7093], ["O", 0.3013, 0.6681, 0.9626], ["O", 0.807, 0.9387, 0.8451], ["O", 0.1541, 0.755, 0.7805], ["N", 0.0802, 0.7532, 0.8956], ["Zr", 0.6331, 0.9591, 0.8627], ["O", 0.316, 0.1476, 0.7726], ["Y", 0.7632, 0.2275, 0.8101], ["O", 0.8862, 0.6934, 0.8363], ["N", 0.4358, 0.9279, 0.7643], ["O", 0.8025, 0.459, 0.7244], ["O", 0.1493, 0.6988, 0.8392], ["Zr", 0.4525, 0.0802, 0.9292], ["O", 0.2778, 0.9729, 0.7171], ["Y", 0.7022, 0.6962, 0.9223], ["O", 0.4695, 0.6, 0.9155], ["Zr", 0.1681, 0.0119, 0.6818], ["Y", 0.8437, 0.0254, 0.9327], ["Y", 0.071, 0.8678, 0.751], ["N", 0.991, 0.9591, 0.7873], ["N", 0.6283, 0.2631, 0.7748], ["O", 0.5553, 0.3138, 0.8448], ["Zr", 0.8198, 0.9723, 0.7986], ["O", 0.6783, 0.8339, 0.9603], ["N", 0.1148, 0.1026, 0.8496], ["Zr", 0.1649, 0.6945, 0.9339], ["Zr", 0.2883, 0.8731, 0.876], ["O", 0.6572, 0.813, 0.6579], ["O", 0.9969, 0.5147, 0.9595], ["Y", 0.4866, 0.6479, 0.6857], ["N", 0.9915, 0.0011, 0.6606], ["N", 0.9537, 0.4305, 0.7837], ["O", 0.8544, 0.1623, 0.6539], ["O", 0.6682, 0.6806, 0.7128], ["Y", 0.1039, 0.9496, 0.931], ["Zr", 0.323, 0.1909, 0.8597], ["Y", 0.9153, 0.5877, 0.6839], ["Zr", 0.146, 0.1474, 0.8001], ["N", 0.9799, 0.1989, 0.8124], ["N", 0.6528, 0.526, 0.802], ["O", 0.4734, 0.3282, 0.7218], ["O", 0.8272, 0.6817, 0.6561], ["O", 0.5024, 0.9922, 0.656], ["N", 0.2943, 0.5006, 0.7176], ["Zr", 0.1144, 0.4113, 0.8003], ["Zr", 0.9828, 0.1562, 0.6852], ["O", 0.5433, 0.0648, 0.8866], ["O", 0.8181, 0.9966, 0.7075], ["O", 0.3115, 0.6509, 0.6592], ["O", 0.7962, 0.174, 0.8601], ["O", 0.6048, 0.0008, 0.8206], ["O", 0.3353, 0.3466, 0.8856], ["Y", 0.6947, 0.2884, 0.8786], ["O", 0.0017, 0.0184, 0.9611], ["O", 0.4799, 0.499, 0.655], ["O", 0.8481, 0.443, 0.8424], ["O", 0.0155, 0.5078, 0.6562], ["Y", 0.361, 0.8572, 0.8101], ["N", 0.1737, 0.5578, 0.9018], ["Zr", 0.6856, 0.5414, 0.8456], ["O", 0.5644, 0.4909, 0.9608], ["Y", 0.6825, 0.5456, 0.7465], ["O", 0.8917, 0.6711, 0.7677], ["O", 0.547, 0.6181, 0.845], ["O", 0.3371, 0.1491, 0.9567], ["Y", 0.3869, 0.3687, 0.9327], ["O", 0.8609, 0.2008, 0.9592], ["Y", 0.0437, 0.3654, 0.9317], ["Zr", 0.5, 0.3197, 0.7966], ["O", 0.9945, 0.19, 0.9032], ["O", 0.5321, 0.0125, 0.961], ["O", 0.1476, 0.1586, 0.7115], ["Y", 0.7853, 0.4708, 0.9381], ["O", 0.2085, 0.3512, 0.9582], ["N", 0.3447, 0.8656, 0.9188], ["O", 0.6391, 0.1385, 0.7221], ["O", 0.4556, 0.4556, 0.7679], ["Y", 0.4858, 0.795, 0.9358], ["Zr", 0.5176, 0.6187, 0.7984], ["Y", 0.3266, 0.843, 0.6809], ["O", 0.147, 0.8321, 0.9627], ["Y", 0.6394, 0.935, 0.7401], ["O", 0.9713, 0.8108, 0.7081], ["Y", 0.2853, 0.689, 0.7461], ["Zr", 0.1458, 0.4862, 0.6855], ["N", 0.3266, 0.1438, 0.6581], ["Zr", 0.819, 0.3073, 0.7437], ["O", 0.1745, 0.3099, 0.7718], ["O", 0.6627, 0.8882, 0.9031], ["O", 0.1492, 0.8343, 0.658], ["O", 0.3238, 0.0068, 0.8406]]}, "structure_after_r2scan": {"lattice_angstrom": [[9.567, 5.524, 0.0], [-9.567, 5.524, 0.0], [0.0, 0.0, 45.557]], "sites_fractional": [["Ga", 0.9977, 0.4994, 0.6152], ["Ga", 0.1615, 0.8341, 0.6159], ["Ga", 0.9961, 0.9989, 0.6178], ["Ga", 0.1613, 0.3296, 0.6176], ["Ga", 0.3264, 0.6619, 0.6163], ["Ga", 0.3312, 0.1637, 0.6169], ["Ga", 0.4953, 0.4985, 0.6143], ["Ga", 0.662, 0.8291, 0.6165], ["Ga", 0.4959, 0.9973, 0.6151], ["Ga", 0.6716, 0.3391, 0.6184], ["Ga", 0.8297, 0.6671, 0.6149], ["Ga", 0.8343, 0.1642, 0.6133], ["N", 0.1647, 0.6682, 0.6021], ["N", 0.3302, 0.9974, 0.6014], ["N", 0.1631, 0.1657, 0.6027], ["N", 0.3256, 0.4965, 0.6021], ["N", 0.4951, 0.8283, 0.6024], ["N", 0.4999, 0.332, 0.6023], ["N", 0.6626, 0.6647, 0.6011], ["N", 0.8293, 0.9941, 0.6016], ["N", 0.6653, 0.1664, 0.6025], ["N", 0.834, 0.5027, 0.6014], ["N", 0.9972, 0.8349, 0.6017], ["N", 0.9994, 0.3339, 0.6013], ["Ga", 0.1667, 0.6674, 0.5592], ["Ga", 0.3328, 0.9998, 0.559], ["Ga", 0.1662, 0.1667, 0.5598], ["Ga", 0.3316, 0.4992, 0.5592], ["Ga", 0.4995, 0.8324, 0.5593], ["Ga", 0.5003, 0.3326, 0.5596], ["Ga", 0.6664, 0.6667, 0.5588], ["Ga", 0.8332, 0.9985, 0.559], ["Ga", 0.6662, 0.1673, 0.5594], ["Ga", 0.833, 0.5001, 0.559], ["Ga", 0.9999, 0.8341, 0.5591], ["Ga", 0.0009, 0.3339, 0.5588], ["N", 0.0, 0.5, 0.5448], ["N", 0.1667, 0.8333, 0.5448], ["N", 0.0, 0.0, 0.5448], ["N", 0.1667, 0.3333, 0.5448], ["N", 0.3333, 0.6667, 0.5448], ["N", 0.3333, 0.1667, 0.5448], ["N", 0.5, 0.5, 0.5448], ["N", 0.6667, 0.8333, 0.5448], ["N", 0.5, 0.0, 0.5448], ["N", 0.6667, 0.3333, 0.5448], ["N", 0.8333, 0.6667, 0.5448], ["N", 0.8333, 0.1667, 0.5448], ["Ga", 0.0, 0.5, 0.5019], ["Ga", 0.1667, 0.8333, 0.5019], ["Ga", 0.0, 0.0, 0.5019], ["Ga", 0.1667, 0.3333, 0.5019], ["Ga", 0.3333, 0.6667, 0.5019], ["Ga", 0.3333, 0.1667, 0.5019], ["Ga", 0.5, 0.5, 0.5019], ["Ga", 0.6667, 0.8333, 0.5019], ["Ga", 0.5, 0.0, 0.5019], ["Ga", 0.6667, 0.3333, 0.5019], ["Ga", 0.8333, 0.6667, 0.5019], ["Ga", 0.8333, 0.1667, 0.5019], ["N", 0.1667, 0.6667, 0.4878], ["N", 0.3333, 1.0, 0.4878], ["N", 0.1667, 0.1667, 0.4878], ["N", 0.3333, 0.5, 0.4878], ["N", 0.5, 0.8333, 0.4878], ["N", 0.5, 0.3333, 0.4878], ["N", 0.6667, 0.6667, 0.4878], ["N", 0.8333, 1.0, 0.4878], ["N", 0.6667, 0.1667, 0.4878], ["N", 0.8333, 0.5, 0.4878], ["N", 0.0, 0.8333, 0.4878], ["N", 1.0, 0.3333, 0.4878], ["Ga", 0.1667, 0.6667, 0.4449], ["Ga", 0.3333, 1.0, 0.4449], ["Ga", 0.1667, 0.1667, 0.4449], ["Ga", 0.3333, 0.5, 0.4449], ["Ga", 0.5, 0.8333, 0.4449], ["Ga", 0.5, 0.3333, 0.4449], ["Ga", 0.6667, 0.6667, 0.4449], ["Ga", 0.8333, 1.0, 0.4449], ["Ga", 0.6667, 0.1667, 0.4449], ["Ga", 0.8333, 0.5, 0.4449], ["Ga", 0.0, 0.8333, 0.4449], ["Ga", 1.0, 0.3333, 0.4449], ["N", 0.0, 0.5, 0.4308], ["N", 0.1667, 0.8333, 0.4308], ["N", 0.0, 0.0, 0.4308], ["N", 0.1667, 0.3333, 0.4308], ["N", 0.3333, 0.6667, 0.4308], ["N", 0.3333, 0.1667, 0.4308], ["N", 0.5, 0.5, 0.4308], ["N", 0.6667, 0.8333, 0.4308], ["N", 0.5, 0.0, 0.4308], ["N", 0.6667, 0.3333, 0.4308], ["N", 0.8333, 0.6667, 0.4308], ["N", 0.8333, 0.1667, 0.4308], ["Ga", 0.0, 0.5, 0.3878], ["Ga", 0.1667, 0.8333, 0.3878], ["Ga", 0.0, 0.0, 0.3878], ["Ga", 0.1667, 0.3333, 0.3878], ["Ga", 0.3333, 0.6667, 0.3878], ["Ga", 0.3333, 0.1667, 0.3878], ["Ga", 0.5, 0.5, 0.3878], ["Ga", 0.6667, 0.8333, 0.3878], ["Ga", 0.5, 0.0, 0.3878], ["Ga", 0.6667, 0.3333, 0.3878], ["Ga", 0.8333, 0.6667, 0.3878], ["Ga", 0.8333, 0.1667, 0.3878], ["N", 0.1667, 0.6667, 0.3738], ["N", 0.3333, 1.0, 0.3738], ["N", 0.1667, 0.1667, 0.3738], ["N", 0.3333, 0.5, 0.3738], ["N", 0.5, 0.8333, 0.3738], ["N", 0.5, 0.3333, 0.3738], ["N", 0.6667, 0.6667, 0.3738], ["N", 0.8333, 1.0, 0.3738], ["N", 0.6667, 0.1667, 0.3738], ["N", 0.8333, 0.5, 0.3738], ["N", 0.0, 0.8333, 0.3738], ["N", 1.0, 0.3333, 0.3738], ["H", 0.3333, 1.0, 0.3514], ["H", 0.1667, 0.1667, 0.3514], ["H", 0.3333, 0.5, 0.3514], ["H", 0.5, 0.8333, 0.3514], ["H", 0.6667, 0.6667, 0.3514], ["H", 0.6667, 0.1667, 0.3514], ["H", 0.8333, 0.5, 0.3514], ["H", 0.0, 0.8333, 0.3514], ["H", 1.0, 0.3333, 0.3514], ["Ga", 0.0042, 0.5034, 0.9997], ["Ga", 0.1659, 0.834, 0.0017], ["Ga", 0.0011, 0.0046, 0.0002], ["Ga", 0.1774, 0.3363, 0.9981], ["Ga", 0.3296, 0.6644, 0.0013], ["Ga", 0.3319, 0.1606, 0.9979], ["Ga", 0.5133, 0.5043, 0.9986], ["Ga", 0.6711, 0.835, 0.0005], ["Ga", 0.504, 0.9996, 0.0004], ["Ga", 0.6649, 0.3321, 0.0087], ["Ga", 0.8378, 0.6756, 0.9968], ["Ga", 0.8406, 0.174, 0.9986], ["N", 0.1648, 0.6673, 0.0155], ["N", 0.3372, 0.0003, 0.014], ["N", 0.1719, 0.1687, 0.0136], ["N", 0.3433, 0.5025, 0.0132], ["N", 0.5014, 0.8322, 0.014], ["N", 0.4962, 0.3294, 0.0142], ["N", 0.6733, 0.6697, 0.0141], ["N", 0.8344, 0.0054, 0.0141], ["N", 0.6714, 0.1679, 0.0145], ["N", 0.8338, 0.5028, 0.0127], ["N", 0.9993, 0.8362, 0.0144], ["N", 0.0094, 0.3388, 0.0132], ["Ga", 0.1666, 0.6669, 0.0576], ["Ga", 0.3337, 0.0004, 0.0568], ["Ga", 0.1673, 0.1671, 0.0564], ["Ga", 0.3345, 0.4999, 0.0563], ["Ga", 0.5003, 0.8327, 0.0568], ["Ga", 0.4964, 0.3326, 0.0576], ["Ga", 0.6678, 0.6671, 0.0566], ["Ga", 0.8336, 0.0007, 0.0567], ["Ga", 0.6676, 0.1646, 0.0578], ["Ga", 0.8359, 0.5034, 0.0572], ["Ga", 0.9992, 0.8337, 0.0568], ["Ga", 0.002, 0.334, 0.0562], ["N", 0.0, 0.5, 0.0711], ["N", 0.1667, 0.8333, 0.0711], ["N", 0.0, 0.0, 0.0711], ["N", 0.1667, 0.3333, 0.0711], ["N", 0.3333, 0.6667, 0.0711], ["N", 0.3333, 0.1667, 0.0711], ["N", 0.5, 0.5, 0.0711], ["N", 0.6667, 0.8333, 0.0711], ["N", 0.5, 0.0, 0.0711], ["N", 0.6667, 0.3333, 0.0711], ["N", 0.8333, 0.6667, 0.0711], ["N", 0.8333, 0.1667, 0.0711], ["Ga", 0.0, 0.5, 0.114], ["Ga", 0.1667, 0.8333, 0.114], ["Ga", 0.0, 0.0, 0.114], ["Ga", 0.1667, 0.3333, 0.114], ["Ga", 0.3333, 0.6667, 0.114], ["Ga", 0.3333, 0.1667, 0.114], ["Ga", 0.5, 0.5, 0.114], ["Ga", 0.6667, 0.8333, 0.114], ["Ga", 0.5, 0.0, 0.114], ["Ga", 0.6667, 0.3333, 0.114], ["Ga", 0.8333, 0.6667, 0.114], ["Ga", 0.8333, 0.1667, 0.114], ["N", 0.1667, 0.6667, 0.1281], ["N", 0.3333, 1.0, 0.1281], ["N", 0.1667, 0.1667, 0.1281], ["N", 0.3333, 0.5, 0.1281], ["N", 0.5, 0.8333, 0.1281], ["N", 0.5, 0.3333, 0.1281], ["N", 0.6667, 0.6667, 0.1281], ["N", 0.8333, 1.0, 0.1281], ["N", 0.6667, 0.1667, 0.1281], ["N", 0.8333, 0.5, 0.1281], ["N", 0.0, 0.8333, 0.1281], ["N", 1.0, 0.3333, 0.1281], ["Ga", 0.1667, 0.6667, 0.171], ["Ga", 0.3333, 1.0, 0.171], ["Ga", 0.1667, 0.1667, 0.171], ["Ga", 0.3333, 0.5, 0.171], ["Ga", 0.5, 0.8333, 0.171], ["Ga", 0.5, 0.3333, 0.171], ["Ga", 0.6667, 0.6667, 0.171], ["Ga", 0.8333, 1.0, 0.171], ["Ga", 0.6667, 0.1667, 0.171], ["Ga", 0.8333, 0.5, 0.171], ["Ga", 0.0, 0.8333, 0.171], ["Ga", 1.0, 0.3333, 0.171], ["N", 0.0, 0.5, 0.1851], ["N", 0.1667, 0.8333, 0.1851], ["N", 0.0, 0.0, 0.1851], ["N", 0.1667, 0.3333, 0.1851], ["N", 0.3333, 0.6667, 0.1851], ["N", 0.3333, 0.1667, 0.1851], ["N", 0.5, 0.5, 0.1851], ["N", 0.6667, 0.8333, 0.1851], ["N", 0.5, 0.0, 0.1851], ["N", 0.6667, 0.3333, 0.1851], ["N", 0.8333, 0.6667, 0.1851], ["N", 0.8333, 0.1667, 0.1851], ["Ga", 0.0, 0.5, 0.228], ["Ga", 0.1667, 0.8333, 0.228], ["Ga", 0.0, 0.0, 0.228], ["Ga", 0.1667, 0.3333, 0.228], ["Ga", 0.3333, 0.6667, 0.228], ["Ga", 0.3333, 0.1667, 0.228], ["Ga", 0.5, 0.5, 0.228], ["Ga", 0.6667, 0.8333, 0.228], ["Ga", 0.5, 0.0, 0.228], ["Ga", 0.6667, 0.3333, 0.228], ["Ga", 0.8333, 0.6667, 0.228], ["Ga", 0.8333, 0.1667, 0.228], ["N", 0.1667, 0.6667, 0.2421], ["N", 0.3333, 1.0, 0.2421], ["N", 0.1667, 0.1667, 0.2421], ["N", 0.3333, 0.5, 0.2421], ["N", 0.5, 0.8333, 0.2421], ["N", 0.5, 0.3333, 0.2421], ["N", 0.6667, 0.6667, 0.2421], ["N", 0.8333, 1.0, 0.2421], ["N", 0.6667, 0.1667, 0.2421], ["N", 0.8333, 0.5, 0.2421], ["N", 0.0, 0.8333, 0.2421], ["N", 1.0, 0.3333, 0.2421], ["H", 0.3333, 1.0, 0.2645], ["H", 0.1667, 0.1667, 0.2645], ["H", 0.3333, 0.5, 0.2645], ["H", 0.5, 0.8333, 0.2645], ["H", 0.6667, 0.6667, 0.2645], ["H", 0.6667, 0.1667, 0.2645], ["H", 0.8333, 0.5, 0.2645], ["H", 0.0, 0.8333, 0.2645], ["H", 1.0, 0.3333, 0.2645], ["O", 0.2784, 0.0583, 0.8986], ["Zr", 0.2885, 0.3279, 0.7359], ["Zr", 0.0245, 0.5568, 0.8718], ["Zr", 0.964, 0.6186, 0.8017], ["Zr", 0.8156, 0.8214, 0.6829], ["O", 0.9441, 0.3123, 0.7083], ["O", 0.7794, 0.1097, 0.7695], ["O", 0.8424, 0.6744, 0.9562], ["O", 0.3246, 0.3013, 0.8221], ["O", 0.4473, 0.7922, 0.7132], ["O", 0.1315, 0.3253, 0.6589], ["Y", 0.6804, 0.162, 0.675], ["O", 0.1162, 0.4137, 0.8482], ["O", 0.7139, 0.5369, 0.8943], ["Zr", 0.4449, 0.0972, 0.7465], ["Y", 0.9566, 0.8757, 0.8614], ["Y", 0.3436, 0.5483, 0.8735], ["N", 0.6933, 0.3534, 0.6598], ["O", 0.3094, 0.6062, 0.7935], ["Zr", 0.9893, 0.1974, 0.8576], ["O", 0.4104, 0.7945, 0.8578], ["O", 0.8976, 0.8777, 0.9069], ["O", 0.5906, 0.2784, 0.9236], ["O", 0.8815, 0.407, 0.9039], ["N", 0.6391, 0.7901, 0.7781], ["Y", 0.5016, 0.341, 0.6764], ["O", 0.1333, 0.6427, 0.7086], ["O", 0.298, 0.6621, 0.9621], ["O", 0.8037, 0.942, 0.8456], ["O", 0.1485, 0.7513, 0.7794], ["N", 0.0759, 0.7478, 0.8949], ["Zr", 0.6241, 0.9563, 0.8624], ["O", 0.3047, 0.1414, 0.7731], ["Y", 0.754, 0.2247, 0.8102], ["O", 0.877, 0.6945, 0.8349], ["N", 0.4267, 0.923, 0.7632], ["O", 0.7879, 0.4511, 0.7242], ["O", 0.134, 0.6862, 0.837], ["Zr", 0.4438, 0.0748, 0.9291], ["O", 0.2713, 0.969, 0.7164], ["Y", 0.6955, 0.69, 0.9229], ["O", 0.4648, 0.5963, 0.9151], ["Zr", 0.1695, 0.0165, 0.6815], ["Y", 0.8363, 0.0218, 0.9325], ["Y", 0.0647, 0.8653, 0.7509], ["N", 0.9795, 0.9598, 0.7852], ["N", 0.6197, 0.2598, 0.7745], ["O", 0.5476, 0.3082, 0.8443], ["Zr", 0.808, 0.9673, 0.7984], ["O", 0.675, 0.8301, 0.9601], ["N", 0.1064, 0.0966, 0.849], ["Zr", 0.1621, 0.6916, 0.9328], ["Zr", 0.2851, 0.8718, 0.8754], ["O", 0.6538, 0.8057, 0.657], ["O", 0.9937, 0.5116, 0.959], ["Y", 0.481, 0.643, 0.6855], ["N", 0.9881, 0.9986, 0.6602], ["N", 0.947, 0.4271, 0.7831], ["O", 0.8453, 0.1555, 0.6535], ["O", 0.6618, 0.6567, 0.7097], ["Y", 0.0937, 0.9417, 0.9308], ["Zr", 0.3143, 0.1857, 0.8596], ["Y", 0.9074, 0.5816, 0.6849], ["Zr", 0.1357, 0.142, 0.8002], ["N", 0.97, 0.1953, 0.8121], ["N", 0.6452, 0.5207, 0.802], ["O", 0.4525, 0.3015, 0.7226], ["O", 0.8303, 0.681, 0.6553], ["O", 0.4978, 0.9883, 0.6558], ["N", 0.2869, 0.4901, 0.7159], ["Zr", 0.1062, 0.4081, 0.8011], ["Zr", 0.9729, 0.1497, 0.6855], ["O", 0.5285, 0.0607, 0.8851], ["O", 0.8057, 0.9869, 0.7064], ["O", 0.3069, 0.648, 0.6585], ["O", 0.7838, 0.1709, 0.8597], ["O", 0.6007, 0.995, 0.8198], ["O", 0.3303, 0.342, 0.8859], ["Y", 0.686, 0.2861, 0.8788], ["O", 0.9968, 0.0168, 0.9606], ["O", 0.4752, 0.4942, 0.6543], ["O", 0.8391, 0.4426, 0.8424], ["O", 0.0108, 0.5096, 0.6556], ["Y", 0.3522, 0.8513, 0.8091], ["N", 0.1684, 0.5522, 0.9014], ["Zr", 0.6808, 0.5389, 0.8453], ["O", 0.5631, 0.4906, 0.9602], ["Y", 0.6796, 0.545, 0.7481], ["O", 0.8886, 0.6698, 0.7679], ["O", 0.5411, 0.6158, 0.8446], ["O", 0.3339, 0.1484, 0.9566], ["Y", 0.3827, 0.365, 0.9327], ["O", 0.8545, 0.1982, 0.9588], ["Y", 0.0397, 0.3617, 0.9317], ["Zr", 0.4919, 0.3154, 0.7973], ["O", 0.9853, 0.1859, 0.9031], ["O", 0.5267, 0.0081, 0.9604], ["O", 0.1363, 0.1532, 0.7114], ["Y", 0.7834, 0.4676, 0.9377], ["O", 0.205, 0.3475, 0.9579], ["N", 0.343, 0.8609, 0.9178], ["O", 0.6275, 0.1339, 0.7221], ["O", 0.4519, 0.4527, 0.7672], ["Y", 0.4823, 0.7923, 0.9361], ["Zr", 0.5084, 0.6141, 0.7984], ["Y", 0.3217, 0.839, 0.6816], ["O", 0.1481, 0.8321, 0.962], ["Y", 0.6292, 0.9333, 0.7406], ["O", 0.967, 0.8065, 0.7077], ["Y", 0.2765, 0.6834, 0.7462], ["Zr", 0.1369, 0.4797, 0.685], ["N", 0.3267, 0.1513, 0.6579], ["Zr", 0.8091, 0.3031, 0.7441], ["O", 0.1669, 0.308, 0.7722], ["O", 0.6553, 0.8866, 0.9027], ["O", 0.1544, 0.8425, 0.657], ["O", 0.3128, 0.0011, 0.84]]}, "definitions": "The barrier for holes is the channel's valence edge less the insulator's, and that for electrons is the insulator's conduction edge less the channel's. By our own rule, the glass's valence edge passes over one filled level for every 20 anions, which in oxides usually puts it 0.2 to 0.7 eV under the highest, and with nitrogen can put it further. Its conduction edge passes over up to as many empty levels that are spread over fewer than ten atoms.", "run_times": ["r²SCAN and HSE06 on the channel's crystal (4 atoms): 11 s on 16 vCPUs (Intel Xeon).", "melt, quench and vibrations of the glass with PET-MAD, 6 runs (99 atoms): 1,512 to 1,624 s each on 4 vCPUs (AMD EPYC).", "r²SCAN relaxation of the glass in the DFT code, 6 runs (99 atoms): 198 to 818 s each on 16 vCPUs (AMD EPYC, Intel Xeon).", "levels of the glass in the DFT code, once with HSE06 and twice with dielectric-dependent PBE0, 6 runs (99 atoms): 198 to 499 s each on 16 vCPUs (AMD EPYC, Intel Xeon).", "melt and quench of the insulator on the channel with PET-MAD, 10 runs (285 atoms): 1,061 to 1,895 s each on 16 vCPUs (AMD EPYC).", "r²SCAN relaxation of the stack in the DFT code, 10 runs (375 atoms): 337 to 793 s each on 16 vCPUs (AMD EPYC, Intel Xeon)."]}